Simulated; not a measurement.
{"formula": "BiB3O6", "space_group": "Pca2_1", "property": "point defect", "of": {"defect": "Pb on Bi's site"}, "method": {"name": "r²SCAN supercell at one k-point, searched from several starting structures in PBEsol, relaxed in VASP, given its energies by single points in our DFT code, corrected for its size, and set against HSE06's band edges", "program": "VASP 6.6.1 for the supercells' structures, with our DFT code for their energies, our DFT code for the band edges and the permittivity, and pydefect 0.10.1 for the correction", "known_error": "Twenty-four acceptors' levels were 0.26 eV from measured ones on average, and mostly too deep, and localised holes were up to 0.8 eV too deep; formation energies were 0.5 eV off for Schottky and Frenkel pairs, nearly all in halides, and a like calculation of neutral oxygen vacancies was 0.8 eV off. All those tests but the oxygen vacancies' had VASP's energies for the supercells, and not our DFT code's. The cells weren't relaxed again in our DFT code, which would usually change the energies only slightly."}, "notes": ["Charges from +1 to −1 were calculated, in a supercell of 160 atoms whose images lie 8.9 Å apart. There, at one mean-value k-point, away from Γ, VASP relaxed nine defect structures with PBEsol, and then, with r²SCAN, the best at each charge that the defect held. A relaxation stops, often at its first step in the second functional, once it is predicted to gain under 4 meV more in the first or 8 meV in the second, and that gain is counted. One that runs out of steps may have up to 50 meV left. The size correction (after Kumagai and Oba) uses a static permittivity of 16 to 27 by axis.", "Spin–orbit coupling is left out, and could move a level in the 6p shell of Pb by half an eV or more, though hardly one in its 6s shell.", "Only the nearest neighbours are listed, so longer bonds may be left out. In such a compound of Bi, HSE06's gap may be too wide as well as too narrow, and the levels' depths err with it. The edges' error also passes into the formation energies of charged states, and of those with a shallow or localised carrier.", "The remaining notes are on the crystal's structure and ground state.", "With spin–orbit coupling a gap in r²SCAN is usually too narrow, so it needn't be nearer the real one than the gap without."], "caution": "Some of these results are doubtful; see the notes after them.", "structure": {"cell": {"a": 18.464, "b": 4.461, "c": 4.288}, "sites": [["Bi", "4a", 0.1622, 0.1548, 0], ["B", "4a", 0.0016, 0.8245, 0.0808], ["B", "4a", 0.0723, 0.6717, 0.5529], ["B", "4a", 0.2128, 0.634, 0.5298], ["O", "4a", 0.0181, 0.8722, 0.7263], ["O", "4a", 0.0602, 0.3617, 0.628], ["O", "4a", 0.0679, 0.7365, 0.2231], ["O", "4a", 0.1458, 0.7572, 0.6621], ["O", "4a", 0.2116, 0.3093, 0.5374], ["O", "4a", 0.2244, 0.7466, 0.2114]], "relaxed_in": "r²SCAN", "starting_structure": "a calculated one from the Materials Project"}, "values": {"host_band_gap_eV": 5.37, "stable_charges": null, "transition_levels": [{"charges": "+1/0", "above_valence_band_eV": null, "below_conduction_band_eV": null}, {"charges": "0/-1", "above_valence_band_eV": 1.24, "below_conduction_band_eV": 4.13, "kind": "hole localised at the defect"}], "formation_energy_with_fermi_level_at_valence_band_top_eV": {"+1": null, "0": 1.35, "-1": 2.59}, "formation_energy_with_fermi_level_in_mid_gap_eV": -0.09, "growth_for_these_energies": {"favours_the_defect": "most", "chemical_potentials_from_elements_at_0_K_eV": {"Pb": -1.78, "Bi": -1.77}, "in_equilibrium_with": ["O₂ gas at 1000 K and 1 bar", "solid Bi₃B₅O₁₂ from the Materials Project", "solid PbB₄O₇ from the Materials Project"]}, "unpaired_electrons": {"+1": 0, "0": 1, "-1": 0}}, "ground_state": {"method": "r²SCAN", "program": "our DFT code", "energy_above_hull_meV_per_atom": 0, "magnetic_order": "none"}, "notes_on_the_results": {"notes": ["Aligned by the mean electrostatic potential, HSE06's valence-band top lies 0.68 eV below r²SCAN's, and its conduction-band bottom 0.25 eV above r²SCAN's, whose gap is 4.45 eV with the supercell's settings. These values leave out spin–orbit coupling, which narrows the ground state's gap by 1.05 eV. Unless it is said below, a deep level stays put while those edges move, so its depth changes by that edge's shift.", "The formation energies and levels are from single points in our DFT code with r²SCAN, at the same k-point, on the structures that VASP relaxed: the perfect cell's and the defect's at charges of +1, 0 and −1, and also as the trapped hole distorts it. The elements' energies are our DFT code's too, as the chemical potentials are. The structures, the spins, the orbitals that decide which states count and the relaxation that follows a capture are VASP's. So are r²SCAN's own gap and band edges above, and the energy by which the perfect crystal traps a carrier, which therefore compares only roughly with the energies here.", "The level (+1/0) isn't settled, since if the localised hole comes out too deep, it comes out too near the valence band. At the level (0/−1) the hole is localised on and around one Pb (one with 7 O neighbours). Its energy is taken from the orbital that it empties, in the distorted cell with that orbital filled, since r²SCAN would spread it out, and moves with the valence-band top from r²SCAN to HSE06. In our tests holes that spread this far over their neighbours came out 0.2 to 0.3 eV too deep in a cell of the usual size.", "At a charge of −1, it has 7 O at 2.45 to 2.70 Å, where Bi had 7 O at 2.29 to 2.73 Å. At a charge of +1, it has 7 O at 2.24 to 2.71 Å, where Bi had 7 O at 2.29 to 2.73 Å. At a charge of 0 the defect has the localised hole. 32% of its orbital is on one Pb, with 36% in all on three O nearby. The Pb's 7 bonds to O, of 2.45 to 2.70 Å, change by between −0.15 and +0.03 Å. The Pb moves 0.19 Å relative to those neighbours.", "The following capture's numbers are only for information, and aren't settled, since the carrier is loosely trapped, and in GaN such a one's emission came out 0.8 eV too low. At a charge of 0 the defect can capture an electron from the conduction-band bottom, which frees 4.13 eV. The atoms then move, by 3.3 amu^½ Å in mass-weighted distance, and give 0.79 eV to phonons, so the emission peaks at 3.34 eV. Of that relaxation, 0.23 eV is the correction for the cell's size, mostly for the ions' polarisation beyond it. The motion and its forces are only those within the cell. By the forces that set off that motion, the phonons' mean energy is 84 meV, and so the Huang–Rhys factor is 9.4. That makes the band 0.61 eV wide at half its height in the cold, and 0.63 eV at 300 K. The two states' parabolas cross 3.5 eV up, which is the classical barrier to capture without light. Any error in HSE06's gap passes into these energies.", "This method gives each carrier all of its band edge's move from r²SCAN to HSE06, or none of it, though a carrier may really take a part. Carriers that several atoms near the defect share are given none, which may leave the calculated state too low at a charge of +1. So the energy at a charge of +1 turns on that, and isn't settled. That leaves the list of stable charges and the level (+1/0) unsettled.", "By this method a hole also traps itself in the perfect crystal, by 0.62 eV, so no more than the rest of its depth binds it to the defect.", "These numbers aren't settled, and are only for information. The charges that came out stable are +1, 0 and −1. With the Fermi level at the valence-band top, the formation energy came out at 0.48 eV at a charge of +1. Counted from the valence-band top, the runs put the level (+1/0) at 0.87 eV.", "O₂ is taken as no richer than at 1000 K and 1 bar, and all else is at 0 K. With the Fermi level less than 2.78 eV below the conduction-band bottom its energy is below zero, so it would form until it had pushed the Fermi level back.", "The remaining notes are on the crystal's structure and ground state.", "Without spin–orbit coupling, a wide gap in r²SCAN of an oxide of Bi is typically within about 10% of the measured edge of absorption."]}, "run_times": {"this_property": ["Our DFT code, r²SCAN single point, 6 runs: from 19 s (40 atoms, 30 k-points) to 3.8 min (160 atoms, 1 k-point, spin-polarised) on 4 vCPUs, summing to 12 min.", "Our DFT code, HSE06 single point with band energies (40 atoms, 18 k-points, bands at 5 k-points): 3.0 min on 16 vCPUs (AMD EPYC).", "Our DFT code, r²SCAN single point with band energies (40 atoms, 50 k-points, bands at 4 k-points): 15 s on 16 vCPUs (AMD EPYC).", "Our DFT code, r²SCAN DFPT Γ-point phonons, permittivity and Born charges with their ground state (40 atoms, 30 k-points, further k-points of its own for the field's response): 2.3 min on 16 vCPUs (AMD EPYC).", "pydefect, finite-size charge corrections, 18 runs: 2 to 16 s each on 4 vCPUs (AMD EPYC), summing to 90 s.", "Our DFT code, r²SCAN single point with band energies (40 atoms, 50 k-points, bands at 14 k-points): 2.1 min on 4 vCPUs (Intel Xeon).", "Its runs, timed or not, include those on the perfect crystal, and any on an element, but not those behind its hull of competing phases."]}}